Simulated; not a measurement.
{"formula": "InGaO3", "space_group": "P6_3/mmc", "property": "core-level shift in X-ray photoemission", "of": {"line": "Ga 2p", "reference": "gallium, in space group 64"}, "method": {"name": "r²SCAN without spin–orbit coupling, with a core electron taken out of one atom in a supercell of 90 atoms, and the valence electrons relaxed (ΔSCF). Our own script subtracts the reference crystal's result", "program": "VASP 6.6.1, with our DFT code and pydefect 0.10.1 for a charged supercell's images", "known_error": "In our tests on 16 lines of oxides with a gap, 11 shifts were 0.4 to 1.5 eV above the measured ones, by 1.1 on average, and the others, which were Ti's and those of the narrow-gap Bi₂O₂Se, were up to 0.8 below them."}, "notes": ["The hole leaves the supercell charged. The screening part includes a correction of +0.48 eV for its periodic images, with the electrons' permittivity of 4.1 that our DFT code gives in r²SCAN.", "Counted from the valence band's top, as the known error's measurements of such crystals are too, a shift tells as much of that top as of the atom's charge. Counted from the Fermi level, as most spectra are, the line would lie higher by up to that top's real distance from the conduction band. The top is r²SCAN's, whose error differs between kinds of state, so a small shift between two crystals with unlike tops may be the functional's.", "A positive shift is a higher binding energy than the reference's. The initial-state part is from the level's depth in the ground state, and the screening part is positive where the hole is screened less well than in the reference. Satellites, vibrations and surfaces are left out.", "The level's depth is from the crystal's own cell, and the screening part from two runs of the supercell with the same settings, with the hole and without. There the hole's atom is a species of its own, and the others may have softer PAW files.", "The reference was calculated at its measured structure.", "The remaining notes are on the crystal's structure and ground state.", "The gap of an oxide of Zn, Cd, In or tetravalent Sn in r²SCAN is often half the real one."], "values": {"binding_energy_from_the_valence_band_top_eV": 1115.4, "binding_energy_shift_eV": -1.0, "initial_state_part_eV": -3.11, "screening_part_eV": 2.11, "counted_from": "the valence band's top", "reference_counted_from": "the Fermi level"}, "structure": {"cell": {"a": 3.321, "c": 12.045}, "sites": [["In", "2a", 0, 0, 0], ["Ga", "2c", "1/3", "2/3", 0.25], ["O", "2b", 0, 0, 0.25], ["O", "4f", "1/3", "2/3", 0.0875]], "relaxed_in": "r²SCAN", "starting_structure": "a measured one from the Crystallography Open Database"}, "ground_state": {"method": "r²SCAN", "program": "our DFT code", "energy_above_hull_meV_per_atom": 0, "magnetic_order": "none"}, "run_times": {"this_property": ["Our DFT code, r²SCAN DFPT permittivity and Born charges with their ground state (10 atoms, 243 k-points, 243-point k-mesh for the density and further k-points of its own for the field's response): 17 s on 16 vCPUs (AMD EPYC).", "pydefect, image-charge correction: 2 s on 4 vCPUs (AMD EPYC).", "Its runs, timed or not, include those on its reference."]}}